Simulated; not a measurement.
{"material": "amorphous La₀.₇Nd₀.₃O₁.₅ on GaN", "family": "amorphous insulators on GaN and silicon carbide", "design": {"channel": "GaN", "host": "La", "guest": "Nd", "share": 0.3, "nitrogen": 0}, "what": "one cell of amorphous La₀.₇Nd₀.₃O₁.₅", "formula": "La25Nd11O54", "method": "Quenched from the melt with the learned potential PET-MAD, which also gave the vibrations, and relaxed with its cell in r²SCAN (our DFT code). The gap with vibrations is from one snapshot, so its difference from the gap at rest is noisy. A gap is at Γ. It passes over one filled level for every 20 anions, and up to as many empty ones that are spread over fewer than ten atoms. The optical permittivity is from r²SCAN in VASP.", "check_against_measurements": {"summary": "Barriers for holes were compared with 18 photoemission values from three groups, mostly of simple oxides on GaN. A change of insulator within one group's values was 0.63 eV off, against 1.03 eV for predicting no change, but among the metal oxides alone it was hardly better than predicting no change. Barriers for electrons failed the same check (1.6 eV off, no better than no change), and oxynitrides, the interface's own dipole and the other properties are unchecked.", "properties": {"barrier for holes": {"bar": "missed, with an error in a change of 0.63 eV, where 0.5 was allowed and predicting no change gives 1.03", "least_change_taken_as_resolved": "0.65 eV"}}, "failed": {"barrier for electrons": "an error in a change of 1.63 eV, against a bar of 0.50 and 1.60 for predicting no change"}}, "known_limit": "Against 12 measured cases on GaN and SiC, ten of this method's conduction edges were within about 0.8 eV, as often high as low. MgO's was about 3 eV too low, and that of an oxide of Al and Ti 1.5 eV too high. So a change in the barrier for electrons between insulators was no better than predicting none. Where our DFT code holds a lanthanide's 4f shell in the core, it uses pslibrary's PAW files with an added f projector. That projector was set by agreement with VASP, so a repeat in VASP isn't wholly independent.", "caveats": ["The learned potential treated Nd as La. DFT has Nd with its 4f shell in the core, so the edges leave out any 4f levels.", "By our own rule, a cell is partly crystallised if its cations' strongest Bragg peak is over half a perfect crystal's. Glassy ones have 0.15 to 0.4 of it, and some lie between.", "The hybrid's gaps of these glasses can miss those of real films by about 2 eV either way. Silica's is 9.9 eV against a measured 8.9 (Afanas'ev and Stesmans, 2000), and MgO's barriers on GaN are 2.3 eV for holes and 0.1 for electrons, against a measured 1.2 and 2.8 (Supardan and colleagues, 2019)."], "quench_ps": 14.1, "partly_crystallised": true, "density_g_cm3": 6.487, "optical_permittivity_zz": 4.437, "gap_ev": {"r2scan": 3.71, "hse06": 4.667, "dielectric_dependent_pbe0": 5.188, "dielectric_dependent_pbe0_with_vibrations": 4.795}, "cations": {"La": {"anions_around": 6.36, "median_bond_angstrom": 2.457}, "Nd": {"anions_around": 6.182, "median_bond_angstrom": 2.401}}, "largest_force_left_ev_angstrom": 0.088, "structure_from_learned_potential": {"lattice_angstrom": [[11.49, 0.0, 0.0], [0.0, 11.49, 0.0], [0.0, 0.0, 11.49]], "sites_fractional": [["La", 0.6621, 0.0771, 0.2666], ["O", 0.2946, 0.5342, 0.2232], ["O", 0.4009, 0.1987, 0.0869], ["La", 0.8024, 0.831, 0.4488], ["Nd", 0.4317, 0.8901, 0.4749], ["O", 0.3791, 0.5949, 0.6637], ["La", 0.2027, 0.7348, 0.2732], ["O", 0.8365, 0.1482, 0.1642], ["O", 0.3663, 0.3166, 0.3594], ["O", 0.4781, 0.7654, 0.0492], ["O", 0.6184, 0.5062, 0.1873], ["La", 0.2144, 0.1894, 0.4004], ["O", 0.1357, 0.2164, 0.1897], ["O", 0.6309, 0.8176, 0.5507], ["Nd", 0.8476, 0.7015, 0.7442], ["La", 0.3112, 0.6142, 0.0178], ["O", 0.0396, 0.0796, 0.3878], ["Nd", 0.7568, 0.3655, 0.722], ["La", 0.5729, 0.6309, 0.6348], ["O", 0.7141, 0.2904, 0.5353], ["O", 0.0178, 0.8397, 0.3189], ["La", 0.391, 0.9545, 0.1191], ["O", 0.8709, 0.8805, 0.8378], ["O", 0.7352, 0.7017, 0.074], ["O", 0.9573, 0.7486, 0.5697], ["O", 0.7798, 0.6499, 0.3456], ["O", 0.8452, 0.0129, 0.5591], ["La", 0.972, 0.5419, 0.4998], ["La", 0.8924, 0.2083, 0.963], ["Nd", 0.7681, 0.3561, 0.1696], ["La", 0.0219, 0.5194, 0.9365], ["Nd", 0.304, 0.4915, 0.473], ["O", 0.4441, 0.9344, 0.6737], ["O", 0.2413, 0.7667, 0.4746], ["La", 0.1267, 0.3405, 0.7004], ["O", 0.0487, 0.3147, 0.9091], ["O", 0.2808, 0.0237, 0.5009], ["La", 0.5933, 0.7146, 0.2209], ["La", 0.0126, 0.0165, 0.1986], ["La", 0.9619, 0.0266, 0.7332], ["O", 0.093, 0.1547, 0.6253], ["O", 0.0305, 0.6873, 0.8254], ["O", 0.555, 0.0626, 0.4523], ["La", 0.5103, 0.2601, 0.5034], ["O", 0.1416, 0.5276, 0.6029], ["O", 0.4501, 0.4701, 0.9837], ["O", 0.0611, 0.5941, 0.3253], ["O", 0.4153, 0.8267, 0.2802], ["Nd", 0.4694, 0.8397, 0.8492], ["La", 0.6479, 0.5471, 0.955], ["Nd", 0.9145, 0.6895, 0.1894], ["O", 0.279, 0.7643, 0.8854], ["O", 0.7149, 0.8808, 0.269], ["O", 0.6203, 0.9868, 0.8533], ["O", 0.5874, 0.4712, 0.7667], ["O", 0.515, 0.4917, 0.4777], ["La", 0.7002, 0.47, 0.4091], ["Nd", 0.4486, 0.3748, 0.1867], ["La", 0.2007, 0.6921, 0.7058], ["La", 0.3948, 0.4123, 0.7845], ["O", 0.3663, 0.0163, 0.9189], ["O", 0.0394, 0.0622, 0.9501], ["O", 0.2816, 0.2411, 0.8247], ["O", 0.7638, 0.5535, 0.5912], ["O", 0.5325, 0.1938, 0.7143], ["O", 0.8335, 0.5223, 0.8515], ["O", 0.6159, 0.2817, 0.2937], ["O", 0.2222, 0.5125, 0.8574], ["O", 0.1423, 0.916, 0.7165], ["La", 0.0865, 0.4154, 0.2371], ["La", 0.5397, 0.1587, 0.932], ["La", 0.7431, 0.8872, 0.9962], ["Nd", 0.2108, 0.1804, 0.9989], ["O", 0.9278, 0.8649, 0.0827], ["O", 0.1929, 0.9218, 0.1355], ["O", 0.1112, 0.3567, 0.4293], ["O", 0.7013, 0.3118, 0.9788], ["O", 0.9404, 0.3689, 0.6241], ["O", 0.5884, 0.0252, 0.0918], ["La", 0.6487, 0.0337, 0.6579], ["La", 0.0888, 0.848, 0.9488], ["O", 0.9266, 0.4732, 0.115], ["La", 0.9163, 0.2235, 0.4839], ["O", 0.6415, 0.7143, 0.824], ["Nd", 0.2935, 0.0679, 0.7091], ["Nd", 0.0951, 0.9103, 0.5022], ["O", 0.8833, 0.3804, 0.3494], ["O", 0.1078, 0.6665, 0.0754], ["O", 0.3209, 0.3296, 0.5957], ["O", 0.819, 0.1655, 0.7838]]}, "structure_after_r2scan": {"lattice_angstrom": [[11.27, 0.191, 0.02], [0.191, 10.762, -0.15], [0.02, -0.15, 12.507]], "sites_fractional": [["La", 0.6657, 0.0678, 0.2163], ["O", 0.2906, 0.5075, 0.1951], ["O", 0.4945, 0.1802, 0.1344], ["La", 0.7979, 0.8598, 0.4567], ["Nd", 0.4402, 0.8474, 0.4379], ["O", 0.3742, 0.5822, 0.6696], ["La", 0.2036, 0.7211, 0.2535], ["O", 0.8474, 0.1655, 0.142], ["O", 0.4013, 0.3347, 0.4063], ["O", 0.4917, 0.6639, 0.0151], ["O", 0.595, 0.4948, 0.2217], ["La", 0.2123, 0.2105, 0.4713], ["O", 0.22, 0.214, 0.1571], ["O", 0.6152, 0.8701, 0.5549], ["Nd", 0.8621, 0.7022, 0.7266], ["La", 0.3118, 0.5627, 0.0033], ["O", 0.0589, 0.096, 0.4007], ["Nd", 0.7663, 0.378, 0.6865], ["La", 0.554, 0.6812, 0.6616], ["O", 0.6838, 0.316, 0.5254], ["O", 0.0081, 0.8381, 0.3311], ["La", 0.3589, 0.0162, 0.1785], ["O", 0.8303, 0.9048, 0.7895], ["O", 0.7565, 0.6596, 0.0581], ["O", 0.9534, 0.7866, 0.5699], ["O", 0.7445, 0.7017, 0.319], ["O", 0.831, 0.0445, 0.5755], ["La", 0.9797, 0.5419, 0.4793], ["La", 0.8671, 0.2004, 0.9468], ["Nd", 0.7683, 0.3677, 0.1808], ["La", 0.9981, 0.5276, 0.9484], ["Nd", 0.3056, 0.5231, 0.5002], ["O", 0.4349, 0.8655, 0.7376], ["O", 0.2491, 0.7401, 0.4456], ["La", 0.1028, 0.3607, 0.7119], ["O", 0.0353, 0.3124, 0.909], ["O", 0.3152, 0.0095, 0.5061], ["La", 0.5785, 0.71, 0.1834], ["La", 0.9932, 0.0165, 0.2311], ["La", 0.9788, 0.0234, 0.7165], ["O", 0.1256, 0.1519, 0.6401], ["O", 0.0154, 0.7173, 0.8506], ["O", 0.5143, 0.0203, 0.3418], ["La", 0.5344, 0.186, 0.4712], ["O", 0.117, 0.5554, 0.6182], ["O", 0.4514, 0.4062, 0.9426], ["O", 0.048, 0.5907, 0.3049], ["O", 0.3984, 0.8064, 0.2567], ["Nd", 0.4642, 0.8513, 0.9199], ["La", 0.6434, 0.5295, 0.9302], ["Nd", 0.9055, 0.685, 0.1966], ["O", 0.2804, 0.7556, 0.9163], ["O", 0.8099, 0.0278, 0.3431], ["O", 0.6183, 0.02, 0.8927], ["O", 0.5926, 0.4756, 0.7499], ["O", 0.4958, 0.6258, 0.472], ["La", 0.6657, 0.5042, 0.4182], ["Nd", 0.4451, 0.3593, 0.2307], ["La", 0.2074, 0.6962, 0.7419], ["La", 0.4104, 0.3783, 0.7492], ["O", 0.352, 0.0231, 0.9922], ["O", 0.0418, 0.0494, 0.9165], ["O", 0.31, 0.206, 0.8287], ["O", 0.762, 0.5881, 0.5791], ["O", 0.5027, 0.1618, 0.6653], ["O", 0.8493, 0.5105, 0.8183], ["O", 0.6396, 0.2609, 0.3094], ["O", 0.2025, 0.4989, 0.8493], ["O", 0.1579, 0.8997, 0.6829], ["La", 0.1051, 0.4021, 0.2297], ["La", 0.5118, 0.1931, 0.9568], ["La", 0.7596, 0.8563, 0.9681], ["Nd", 0.1902, 0.179, 0.9695], ["O", 0.9153, 0.8705, 0.0966], ["O", 0.1759, 0.9185, 0.161], ["O", 0.1425, 0.4003, 0.4128], ["O", 0.6996, 0.3238, 0.9992], ["O", 0.9433, 0.3577, 0.586], ["O", 0.5958, 0.9017, 0.0944], ["La", 0.6631, 0.0192, 0.7073], ["La", 0.1038, 0.8504, 0.9877], ["O", 0.937, 0.4613, 0.122], ["La", 0.8659, 0.2099, 0.4522], ["O", 0.6587, 0.7292, 0.8304], ["Nd", 0.3182, 0.0431, 0.6943], ["Nd", 0.1141, 0.8937, 0.4931], ["O", 0.8589, 0.4064, 0.3541], ["O", 0.1072, 0.6568, 0.0786], ["O", 0.2815, 0.3441, 0.6085], ["O", 0.8075, 0.1887, 0.7728]]}, "run_times": ["r²SCAN and HSE06 on the channel's crystal in our DFT code (4 atoms): 11 s on 16 vCPUs (Intel Xeon).", "melt, quench and vibrations of the glass with PET-MAD, 6 runs (90 atoms): 1,825 to 2,388 s each on 4 vCPUs (AMD EPYC).", "r²SCAN relaxation of the glass in our DFT code, 6 runs (90 atoms): 134 to 750 s each on 16 vCPUs (AMD EPYC, Intel Xeon).", "levels of the glass in our DFT code, once with HSE06 and twice with dielectric-dependent PBE0, 6 runs (90 atoms): 271 to 945 s each on 16 vCPUs (AMD EPYC, Intel Xeon).", "melt and quench of the insulator on the channel with PET-MAD, 10 runs (277 atoms): 642 to 1,619 s each on 16 vCPUs (AMD EPYC, Intel Xeon).", "r²SCAN relaxation of the stack in our DFT code, 10 runs (367 atoms): 514 to 1,457 s each on 16 vCPUs (Intel Xeon)."]}